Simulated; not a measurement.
{"formula": "Sb", "space_group": "Pm-3m", "property": "surface energy and work function", "of": {"face": "(1 0 0)", "termination": "Sb, with Sb at 3.07 Å beneath it as cut"}, "method": {"name": "r²SCAN+rVV10 on a slab", "program": "dft", "known_error": "In our r²SCAN tests, work functions were 0.2 eV too low on average and up to 0.7 (37 faces of 16 crystals), and five elements' mean surface energies within 21% of measurement; compounds' are untested."}, "notes": ["The surface stress is rough: in our test on one face of a metal, it went from 0.8 to 1.9 N/m with the mesh and the thickness.", "The cut breaks 10.6 Sb–Sb (3.07 Å) bonds per nm², for the two new faces together.", "The slab is bare and stoichiometric. A learned potential (PET-OMat) chose its cut and starting positions, from which r²SCAN+rVV10 relaxed it. A reconstruction may have been missed, and no other thickness was tried.", "The values leave out spin–orbit coupling.", "The remaining notes are on the crystal's structure and ground state.", "A measured crystal that otherwise matches it is reported with a distortion to a lower symmetry, which the calculated one lacks.", "A real form can lie above another if it is made at high pressure or temperature. DFT can also misrank two forms, as r²SCAN puts rutile above anatase, and hcp Co above bcc."], "caution": "Some of these results are doubtful; see the notes after them.", "values": {"surface_energy_J_per_m2": 0.5, "work_function_eV": 4.26, "tensile_surface_stress_averaged_over_directions_N_per_m": -0.3, "outer_atoms_move_out_from_slab_middle_A": {"Sb": -0.06}}, "measured": ["The measured work function is 4.6 eV, from the energies of photoelectrons, on a crystalline evaporated film, for the crystal whose published structure has space group R-3m (Apker et al., Physical Review, 1949).", "A measured value depends on the face, and on how clean and flat the surface was.", "Measured on Sb (R-3m): work function 4.7 eV (single crystal, (100) face)."], "structure": {"cell": {"a": 3.072}, "sites": [["Sb", "1a", 0, 0, 0]], "relaxed_in": "r²SCAN+rVV10", "starting_structure": "a calculated one from the Materials Project", "slab": {"atoms": 5, "thickness_A": 15.4, "surface_cell": {"a": 3.07, "b": 3.07, "gamma": 90.0}}}, "ground_state": {"method": "r²SCAN+rVV10", "program": "dft", "energy_above_hull_meV_per_atom": 46, "magnetic_order": "none"}, "notes_on_the_results": {"notes": ["The final run, on a finer mesh than the relaxation's, leaves forces of up to 0.09 eV/Å, so the moves are rough.", "The remaining notes are on the crystal's structure and ground state.", "Another structure of this formula, a measured one (COD 9009655) in space group R-3m, whose strongest bonds, judged by their lengths, form layers, lies 45 meV per atom below the crystal."]}, "run_times": {"this_property": ["The learned potential PET-OMat, first guess at the structure, which DFT may not use (1 atom): 7 s on 4 vCPUs (AMD EPYC).", "The learned potential PET-OMat, screening and relaxations of candidate slabs, 3 runs (at most 112 atoms): from 18 s (1 face) to 31 s (7 faces) on 16 vCPUs, summing to 79 s.", "r²SCAN+rVV10 relaxation in a fixed cell (5 atoms, 144 k-points, cell with vacuum, 4 steps): 7 s on 4 vCPUs (AMD EPYC).", "r²SCAN+rVV10 relaxation in a fixed cell, 4 runs (cell with vacuum): from 8 s (7 atoms, 108 k-points, 4 steps) to 43 s (22 atoms, 36 k-points, 5 steps) on 16 vCPUs, summing to 96 s.", "r²SCAN+rVV10 single point, 7 runs: from 8 s (5 atoms, 324 k-points, cell with vacuum) to 25 s (7 atoms, 234 k-points, cell with vacuum) on 4 vCPUs, summing to 2.0 min.", "r²SCAN+rVV10 single point, 3 runs (cell with vacuum): from 12 s (11 atoms, 144 k-points) to 40 s (22 atoms, 72 k-points) on 16 vCPUs, summing to 80 s.", "Together these used 77 vCPU-minutes.", "These runs were for 5 cuts of its faces together."]}}